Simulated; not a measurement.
{"material": "amorphous SiO₂/largely crystalline HfO₂ with an oxide layer of 50% Ba and 50% W", "family": "dipole layers between amorphous silica and largely crystalline hafnia", "design": {"dopant": "Ba", "codopant": "W", "share": 50}, "added_cations_1e14_per_cm2": {"Ba": 3.63, "W": 3.63}, "method": "Learned potentials made this structure. NEP89 quenched the two films, and PET-MAD relaxed them, and then, with every mass set to 25 u, melted the middle of the stack at 5000 K, held it at 3200 K for 4.5 ps, cooled it to 1400 K in 9 ps and then to 100 K, and relaxed it. r²SCAN at 500 eV (PAW, Γ point, dipole correction) then relaxed it for up to 12 steps, towards 0.12 eV/Å. Atoms tagged 0 stayed where the potentials put them, and those tagged 2 moved as one body. The undoped stacks' and crystalline oxides' values were calculated beforehand in the DFT code, with the same PAW files. A threshold shift is the vacuum step of a blank, which is the same stack with a layer of HfO₂, less this stack's.", "check_against_measurements": "This method missed its check: for six elements, differences between mean shifts were 0.32 V off, where 0.25 was allowed and predicting no change gives 0.44. That supports a large change's direction, and not its size. The other quantities are unchecked. No measured shift was compared for Ba. No measured shift was compared for W.", "limits": "There is no silicon channel, gate metal or fixed charge, and the layer was put at the interface by hand. The potentials have no explicit long-range electrostatics. PET-MAD's energies favour large dipoles more than r²SCAN's do, so it probably exaggerates differences between layers. The slab's free faces can set its gap. The melt's height is fixed by an assumed volume for each oxide, which the added thickness mostly repeats.", "note": "This is one small glass. Its step scatters from glass to glass by 0.6 to 1.2 V, depending on the layer, so only the mean of many is a prediction. A state's shares are as the DFT code divides it among the atoms, and another division would give other shares.", "zero_of_the_shifts": "The blank only adds HfO₂ to HfO₂, which should shift nothing, yet its vacuum step lies 0.26 ± 0.05 V from that of the stack with no layer, for an unknown cause. So the zero of these shifts is unsure by about that much, and those from the blank were mostly more negative than the measured ones.", "threshold_shift_of_all_cells_V": {"mean": -0.804, "standard_error": 0.086, "cells": 128, "mean_from_the_stack_with_no_layer": -0.54}, "r2SCAN": {"vacuum_step_hafnia_less_silica_eV": -0.364, "slab_gap_eV": 2.877, "highest_filled_state_shares": {"O": 0.95, "Si": 0.0, "Hf": 0.05, "W": 0.0, "Ba": 0.0}, "lowest_empty_state_shares": {"O": 0.39, "Si": 0.01, "Hf": 0.03, "W": 0.57, "Ba": 0.0}, "threshold_shift_V": -0.634, "largest_force_left_eV_per_angstrom": 0.111, "dopants": {"Ba": {"effective_coordination_number": 6.08, "oxygen_bond_angstrom": 2.758, "share_of_its_oxygens_on_Si": 0.23, "share_of_its_oxygens_on_Hf": 0.69}, "W": {"effective_coordination_number": 4.31, "oxygen_bond_angstrom": 1.819, "share_of_its_oxygens_on_Si": 0.28, "share_of_its_oxygens_on_Hf": 0.44}}, "Si_O_Si_bridges": 43, "oxygens_on_one_Si": 10, "O_O_bonds": 0}, "structure_from_the_learned_potentials": {"cell_angstrom": [10.5, 10.5, 30.0], "elements": "O O Si Si Si Si O Si O O O Si O O O O O O O O Si Si Si Si O O O O O O O Si O O O O O O Si O Si O O O Si Si Si Si O O Si Si Si O O O Si O O O O O O Si Si Si O O O O O O Hf O O O Hf O Hf O O Hf Hf O Hf O O O O Hf O Hf Hf O O O O O O O O O O O O O O O O Hf O O Hf Hf O Hf O O O O Hf Hf Hf O Hf Hf Hf Hf O O O O O O Hf O O O O Hf Hf O O Hf W O O Ba O O W O W O W O O O Ba O O Ba O Ba O O O O", "tags": "010000111110011101010010010000100010011011011011111011111011000100110000112111222221222122211122112221212111111212222112121212211211222112112121111111111111111111111111", "positions_angstrom": [[1.488, 1.186, 6.884], [3.967, 1.368, 10.124], [5.208, 3.607, 6.228], [2.001, 6.512, 8.449], [0.108, 1.765, 7.579], [2.524, 10.424, 6.658], [0.003, 4.915, 11.635], [9.109, 2.473, 12.666], [3.39, 3.562, 11.675], [5.278, 9.18, 13.352], [9.229, 0.57, 17.224], [10.142, 4.735, 7.879], [2.964, 9.984, 8.177], [10.23, 9.953, 10.738], [4.392, 9.233, 10.081], [8.679, 1.138, 13.466], [0.076, 7.246, 5.085], [6.047, 1.101, 13.687], [6.92, 10.474, 6.097], [4.169, 8.94, 18.975], [5.449, 0.636, 6.431], [6.545, 5.991, 6.37], [4.244, 5.025, 11.411], [3.738, 6.014, 6.093], [5.057, 3.62, 7.845], [6.659, 3.9, 9.951], [7.717, 6.801, 5.614], [5.443, 2.107, 5.752], [2.614, 6.814, 5.261], [1.752, 9.341, 5.727], [2.396, 7.313, 9.784], [5.653, 4.68, 8.908], [9.348, 0.839, 7.07], [1.266, 7.563, 7.453], [8.214, 8.698, 12.068], [9.539, 5.99, 7.058], [3.376, 6.123, 7.678], [2.614, 8.719, 12.018], [9.478, 5.666, 10.655], [9.103, 8.836, 6.2], [4.714, 0.159, 13.787], [0.352, 1.526, 9.136], [10.342, 3.314, 7.098], [7.74, 3.263, 12.333], [7.025, 4.404, 11.469], [9.23, 7.217, 6.014], [3.208, 1.899, 11.523], [7.444, 0.844, 14.443], [4.395, 5.071, 9.807], [9.284, 4.77, 9.284], [1.716, 8.0, 13.215], [4.172, 0.146, 9.056], [3.44, 8.003, 10.829], [7.984, 5.696, 11.352], [9.856, 7.265, 10.509], [0.177, 8.42, 12.82], [9.763, 8.55, 11.524], [7.96, 9.428, 8.294], [3.723, 1.014, 12.793], [9.551, 1.883, 11.224], [6.523, 4.466, 5.802], [3.907, 4.44, 5.665], [3.986, 0.092, 5.911], [0.277, 1.003, 10.648], [1.427, 7.761, 5.836], [8.323, 10.082, 6.868], [5.637, 4.776, 12.204], [4.077, 6.67, 11.611], [5.176, 6.732, 5.903], [1.083, 5.178, 8.489], [6.45, 5.825, 8.021], [5.37, 0.556, 8.05], [9.334, 9.795, 19.023], [9.369, 6.148, 21.176], [7.531, 4.384, 23.093], [3.375, 3.989, 17.444], [2.575, 4.44, 19.457], [8.597, 3.15, 17.968], [7.532, 8.165, 24.472], [0.536, 6.918, 22.89], [4.031, 4.39, 23.102], [5.782, 5.5, 23.376], [4.029, 8.168, 24.478], [9.528, 3.325, 20.46], [5.782, 0.256, 23.384], [0.531, 4.389, 23.102], [9.281, 1.619, 24.865], [7.333, 7.042, 15.144], [2.28, 1.624, 24.872], [4.031, 2.92, 24.496], [5.781, 1.621, 24.862], [0.775, 7.074, 20.833], [7.444, 6.93, 20.76], [0.92, 3.561, 18.457], [2.281, 9.316, 24.909], [2.281, 4.068, 24.915], [5.052, 3.49, 15.319], [2.48, 8.26, 20.871], [9.278, 4.064, 24.914], [0.534, 9.643, 23.092], [4.024, 1.671, 22.909], [0.363, 8.619, 19.573], [2.28, 6.874, 24.856], [4.15, 0.064, 15.345], [7.53, 1.666, 22.907], [7.546, 0.763, 19.124], [2.173, 0.414, 21.26], [5.858, 5.685, 21.249], [4.435, 7.89, 16.372], [5.991, 9.789, 19.674], [0.569, 0.641, 19.073], [4.019, 6.919, 22.892], [7.986, 6.674, 17.058], [0.533, 8.166, 24.477], [5.783, 9.312, 24.904], [2.281, 0.262, 23.39], [7.531, 9.639, 23.086], [0.874, 5.923, 19.222], [7.466, 1.85, 15.701], [4.029, 9.643, 23.092], [7.066, 8.327, 13.764], [0.531, 2.919, 24.497], [3.711, 1.817, 20.747], [9.282, 6.869, 24.844], [2.203, 9.814, 19.505], [9.281, 5.5, 23.376], [2.281, 5.506, 23.381], [4.078, 7.002, 20.705], [4.37, 3.494, 19.972], [5.784, 4.066, 24.915], [5.505, 0.629, 21.064], [8.792, 8.375, 17.626], [5.779, 6.872, 24.843], [0.533, 1.671, 22.91], [7.531, 2.917, 24.493], [2.354, 5.692, 21.273], [9.469, 0.346, 21.176], [9.28, 9.309, 24.902], [9.571, 5.574, 17.076], [9.792, 4.708, 18.943], [9.283, 0.256, 23.385], [1.589, 4.403, 14.879], [7.529, 6.913, 22.888], [0.298, 1.814, 20.755], [5.132, 3.907, 16.971], [5.833, 10.097, 17.557], [6.143, 5.364, 17.102], [1.571, 6.751, 16.559], [1.772, 6.344, 12.989], [7.869, 5.905, 19.07], [4.18, 9.464, 16.961], [10.214, 3.214, 13.528], [7.83, 1.661, 17.512], [6.01, 2.51, 17.796], [0.562, 5.004, 13.558], [3.662, 6.111, 19.042], [7.588, 9.809, 14.878], [3.393, 0.945, 18.992], [7.339, 0.056, 10.232], [2.041, 8.359, 14.698], [7.83, 8.816, 20.01], [1.639, 1.918, 16.743], [9.924, 6.01, 14.335], [6.96, 3.098, 20.68], [2.025, 2.982, 20.854], [1.652, 1.431, 11.373], [2.361, 9.576, 17.344], [5.707, 8.184, 20.874]]}, "structure_after_r2SCAN": {"cell_angstrom": [10.5, 10.5, 30.0], "elements": "O O Si Si Si Si O Si O O O Si O O O O O O O O Si Si Si Si O O O O O O O Si O O O O O O Si O Si O O O Si Si Si Si O O Si Si Si O O O Si O O O O O O Si Si Si O O O O O O Hf O O O Hf O Hf O O Hf Hf O Hf O O O O Hf O Hf Hf O O O O O O O O O O O O O O O O Hf O O Hf Hf O Hf O O O O Hf Hf Hf O Hf Hf Hf Hf O O O O O O Hf O O O O Hf Hf O O Hf W O O Ba O O W O W O W O O O Ba O O Ba O Ba O O O O", "tags": "010000111110011101010010010000100010011011011011111011111011000100110000112111222221222122211122112221212111111212222112121212211211222112112121111111111111111111111111", "positions_angstrom": [[1.488, 1.186, 6.884], [3.944, 1.419, 10.064], [5.208, 3.607, 6.228], [2.001, 6.512, 8.449], [0.108, 1.765, 7.579], [2.524, 10.424, 6.658], [0.005, 5.094, 11.551], [9.222, 2.657, 12.666], [3.355, 3.7, 11.595], [5.24, 9.452, 13.298], [9.333, 1.25, 16.997], [10.142, 4.735, 7.879], [2.964, 9.984, 8.177], [10.241, 10.068, 10.646], [4.43, 9.262, 10.045], [8.812, 1.404, 13.588], [0.076, 7.246, 5.085], [6.16, 1.356, 13.418], [6.92, 10.474, 6.097], [4.35, 9.684, 18.939], [5.449, 0.636, 6.431], [6.545, 5.991, 6.37], [4.259, 5.127, 11.391], [3.738, 6.014, 6.093], [5.057, 3.62, 7.845], [6.648, 3.905, 9.97], [7.717, 6.801, 5.614], [5.443, 2.107, 5.752], [2.614, 6.814, 5.261], [1.752, 9.341, 5.727], [2.408, 7.323, 9.768], [5.653, 4.68, 8.908], [9.348, 0.839, 7.07], [1.266, 7.563, 7.453], [8.202, 8.931, 11.994], [9.539, 5.99, 7.058], [3.376, 6.123, 7.678], [2.582, 8.876, 11.868], [9.44, 5.806, 10.594], [9.103, 8.836, 6.2], [4.796, 0.469, 13.688], [0.341, 1.644, 9.134], [10.342, 3.314, 7.098], [7.872, 3.487, 12.364], [7.041, 4.51, 11.458], [9.23, 7.217, 6.014], [3.198, 2.043, 11.433], [7.446, 1.17, 14.396], [4.429, 5.172, 9.79], [9.263, 4.836, 9.263], [1.708, 8.249, 13.123], [4.172, 0.146, 9.056], [3.444, 8.065, 10.786], [7.928, 5.84, 11.243], [9.81, 7.409, 10.454], [0.153, 8.626, 12.762], [9.741, 8.7, 11.459], [7.96, 9.428, 8.294], [3.746, 1.244, 12.718], [9.546, 1.966, 11.234], [6.523, 4.466, 5.802], [3.907, 4.44, 5.665], [3.986, 0.092, 5.911], [0.276, 1.111, 10.637], [1.427, 7.761, 5.836], [8.323, 10.082, 6.868], [5.638, 4.835, 12.185], [4.08, 6.763, 11.61], [5.176, 6.732, 5.903], [1.083, 5.178, 8.489], [6.45, 5.825, 8.021], [5.37, 0.556, 8.05], [9.483, 10.51, 18.8], [9.509, 6.968, 21.106], [7.688, 5.236, 22.946], [3.46, 4.8, 17.284], [2.712, 5.209, 19.339], [8.806, 3.85, 17.569], [7.689, 9.017, 24.324], [0.693, 7.77, 22.743], [4.188, 5.242, 22.955], [5.939, 6.352, 23.229], [4.187, 9.02, 24.33], [9.652, 4.065, 20.242], [5.939, 1.108, 23.237], [0.688, 5.241, 22.955], [9.438, 2.471, 24.717], [7.4, 7.416, 15.068], [2.437, 2.476, 24.725], [4.188, 3.772, 24.348], [5.939, 2.473, 24.715], [0.899, 7.823, 20.684], [7.614, 7.707, 20.633], [1.109, 4.255, 18.322], [2.439, 10.168, 24.761], [2.438, 4.92, 24.768], [5.328, 4.348, 15.338], [2.588, 9.044, 20.743], [9.435, 4.916, 24.766], [0.691, 10.495, 22.945], [4.181, 2.523, 22.762], [0.496, 9.351, 19.407], [2.437, 7.726, 24.708], [4.329, 0.595, 15.261], [7.687, 2.518, 22.76], [7.773, 1.524, 18.986], [2.326, 1.22, 21.094], [6.005, 6.491, 21.08], [4.673, 8.537, 16.361], [6.193, 10.579, 19.598], [0.699, 1.374, 18.904], [4.176, 7.771, 22.744], [8.14, 7.347, 16.978], [0.69, 9.018, 24.33], [5.94, 10.164, 24.756], [2.438, 1.114, 23.242], [7.688, 10.491, 22.938], [0.979, 6.62, 19.1], [7.313, 2.263, 15.572], [4.187, 10.495, 22.945], [7.058, 8.66, 13.713], [0.688, 3.771, 24.349], [3.871, 2.59, 20.568], [9.44, 7.721, 24.697], [2.318, 10.565, 19.385], [9.438, 6.352, 23.229], [2.438, 6.358, 23.234], [4.225, 7.84, 20.549], [4.528, 4.255, 19.718], [5.942, 4.918, 24.767], [5.684, 1.462, 20.918], [8.872, 9.092, 17.472], [5.937, 7.724, 24.695], [0.69, 2.523, 22.762], [7.688, 3.769, 24.345], [2.516, 6.499, 21.122], [9.634, 1.174, 21.059], [9.437, 10.161, 24.755], [9.774, 6.336, 16.887], [9.962, 5.367, 18.689], [9.44, 1.108, 23.238], [1.48, 4.793, 14.929], [7.687, 7.765, 22.741], [0.454, 2.585, 20.594], [5.266, 4.688, 17.008], [6.009, 10.826, 17.493], [6.238, 6.154, 17.222], [1.959, 7.238, 16.517], [1.726, 6.594, 12.945], [8.112, 6.602, 18.964], [4.373, 10.114, 16.942], [10.426, 3.372, 13.418], [7.938, 2.346, 17.331], [6.206, 3.264, 17.746], [0.526, 5.244, 13.493], [3.764, 6.921, 18.894], [7.51, 10.14, 14.862], [3.541, 1.676, 18.825], [7.358, 0.219, 10.172], [2.13, 8.713, 14.546], [8.016, 9.584, 19.878], [1.695, 2.572, 16.605], [9.705, 6.129, 14.082], [7.122, 3.925, 20.556], [2.202, 3.771, 20.724], [1.65, 1.558, 11.335], [2.545, 10.191, 17.249], [5.892, 8.985, 20.783]]}, "run_times": ["melt and quench of 2 cells with the learned potential PET-MAD, 64 runs (168 atoms): 2,217 to 6,016 s each on 4 vCPUs (AMD EPYC, Intel Xeon).", "r²SCAN relaxation, 128 runs (168 atoms): 144 to 1,282 s each on 16 vCPUs (AMD EPYC, Intel Xeon).", "HSE06 single point, 4 runs (168 atoms): 447 to 1,241 s each on 16 vCPUs (AMD EPYC, Intel Xeon)."]}